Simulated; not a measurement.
{"series": "dissociative adsorption, as the site changes (reaction: Si₃H₈(g) → Si₂H₅* + SiH₃*; crystal: Si; face: (001)-2×1; cover of the other sites: H; site's atoms: Si and Ge)", "what_changes": "the site", "about": "These values are gathered from the members' own records, and the series may have further members that aren't given here. A pair of members is compared in the methods that have both. The methods disagree on it if two put it in opposite orders, each by more than any stated margin, and it's otherwise too close to tell if one is within that margin. Signs are counted likewise. A percentage is null where the mean size is within the margin. Agreement between methods doesn't show that they're right.", "quantities": [{"quantity": "the barrier from the lowest earlier minimum on the surface to the saddle, in eV", "methods_and_checks": ["Plane-wave PAW DFT on slabs in the DFT code, with no zero-point terms. A learned potential proposed the structures, r²SCAN+rVV10 converged them, and any other method is a single point on those. This sort of step missed our check against measurements. Against 3 measured activation energies of hydrides' and HCl's sticking on Si(001) and Ge(001), with zero-point terms added and the lowest of our mechanisms for each, r²SCAN+rVV10 was off by 0.33 eV on average (98% of their mean size), and too low in each. On the same structures the error was 0.26 eV (77%) in HSE06-D3(BJ), 0.21 eV (62%) in rev-vdW-DF2, 0.19 eV (57%) in RPBE. An apparent activation energy of sticking is only a rough measure of the saddle's energy from the gas. RPBE has no dispersion term, so can put a state that dispersion binds, as it does a large adsorbed molecule, far too high. The methods' agreement is therefore also counted without it."], "members": [{"member": "at neighbouring atoms of two dimers in one row (bare Si and bare Ge)", "note": "Its own record lists a doubt. Its reaction energy is for the product in which Si₂H₅ goes to the Ge atom and SiH₃ to the Si atom, and its other values are for a path on which Si₂H₅ goes to the Si atom and SiH₃ to the Ge atom.", "r²SCAN+rVV10": 0.31, "HSE06-D3(BJ)": 0.37, "rev-vdW-DF2": 0.33, "RPBE": 0.41}, {"member": "at the two atoms of one dimer (bare Si and bare Ge)", "r²SCAN+rVV10": 0.39, "HSE06-D3(BJ)": 0.3, "rev-vdW-DF2": 0.37, "RPBE": 0.67, "ωB97M-V": 0.37}], "agreement": {"margin": 0.03, "all methods but RPBE": {"on_each_member's_sign": {"agree": 2, "disagree": 0}, "on_each_pair's_order": {"agree": 0, "disagree": 1}}, "all methods": {"on_each_member's_sign": {"agree": 2, "disagree": 0}, "on_each_pair's_order": {"agree": 0, "disagree": 1}}, "HSE06-D3(BJ) against r²SCAN+rVV10": {"on_each_member's_sign": {"agree": 2, "disagree": 0}, "on_each_pair's_order": {"agree": 0, "disagree": 1}, "mean_difference": -0.015, "mean_absolute_difference_as_percent_of_the_mean_size": 21.4, "mean_absolute_difference_in_changes_between_members_as_percent_of_their_mean_size": 187.5}, "rev-vdW-DF2 against r²SCAN+rVV10": {"on_each_member's_sign": {"agree": 2, "disagree": 0}, "on_each_pair's_order": {"agree": 1, "disagree": 0}, "mean_difference": 0.0, "mean_absolute_difference_as_percent_of_the_mean_size": 5.7, "mean_absolute_difference_in_changes_between_members_as_percent_of_their_mean_size": 50.0}, "RPBE against r²SCAN+rVV10": {"on_each_member's_sign": {"agree": 2, "disagree": 0}, "on_each_pair's_order": {"agree": 1, "disagree": 0}, "mean_difference": 0.19, "mean_absolute_difference_as_percent_of_the_mean_size": 54.3, "mean_absolute_difference_in_changes_between_members_as_percent_of_their_mean_size": 225.0}}}, {"quantity": "the largest rise on the whole way from the reactants to the products, any desorption included, in eV", "methods_and_checks": ["Plane-wave PAW DFT on slabs in the DFT code, with no zero-point terms. A learned potential proposed the structures, r²SCAN+rVV10 converged them, and any other method is a single point on those. This sort of step missed our check against measurements. Against 3 measured activation energies of hydrides' and HCl's sticking on Si(001) and Ge(001), with zero-point terms added and the lowest of our mechanisms for each, r²SCAN+rVV10 was off by 0.33 eV on average (98% of their mean size), and too low in each. On the same structures the error was 0.26 eV (77%) in HSE06-D3(BJ), 0.21 eV (62%) in rev-vdW-DF2, 0.19 eV (57%) in RPBE. An apparent activation energy of sticking is only a rough measure of the saddle's energy from the gas. RPBE has no dispersion term, so can put a state that dispersion binds, as it does a large adsorbed molecule, far too high. The methods' agreement is therefore also counted without it."], "members": [{"member": "at neighbouring atoms of two dimers in one row (bare Si and bare Ge)", "note": "Its own record lists a doubt. Its reaction energy is for the product in which Si₂H₅ goes to the Ge atom and SiH₃ to the Si atom, and its other values are for a path on which Si₂H₅ goes to the Si atom and SiH₃ to the Ge atom.", "r²SCAN+rVV10": 0.31, "HSE06-D3(BJ)": 0.37, "rev-vdW-DF2": 0.33, "RPBE": 0.47}, {"member": "at the two atoms of one dimer (bare Si and bare Ge)", "r²SCAN+rVV10": 0.39, "HSE06-D3(BJ)": 0.3, "rev-vdW-DF2": 0.37, "RPBE": 0.87, "ωB97M-V": 0.37}], "agreement": {"margin": 0.03, "all methods but RPBE": {"on_each_member's_sign": {"agree": 2, "disagree": 0}, "on_each_pair's_order": {"agree": 0, "disagree": 1}}, "all methods": {"on_each_member's_sign": {"agree": 2, "disagree": 0}, "on_each_pair's_order": {"agree": 0, "disagree": 1}}, "HSE06-D3(BJ) against r²SCAN+rVV10": {"on_each_member's_sign": {"agree": 2, "disagree": 0}, "on_each_pair's_order": {"agree": 0, "disagree": 1}, "mean_difference": -0.015, "mean_absolute_difference_as_percent_of_the_mean_size": 21.4, "mean_absolute_difference_in_changes_between_members_as_percent_of_their_mean_size": 187.5}, "rev-vdW-DF2 against r²SCAN+rVV10": {"on_each_member's_sign": {"agree": 2, "disagree": 0}, "on_each_pair's_order": {"agree": 1, "disagree": 0}, "mean_difference": 0.0, "mean_absolute_difference_as_percent_of_the_mean_size": 5.7, "mean_absolute_difference_in_changes_between_members_as_percent_of_their_mean_size": 50.0}, "RPBE against r²SCAN+rVV10": {"on_each_member's_sign": {"agree": 2, "disagree": 0}, "on_each_pair's_order": {"agree": 1, "disagree": 0}, "mean_difference": 0.32, "mean_absolute_difference_as_percent_of_the_mean_size": 91.4, "mean_absolute_difference_in_changes_between_members_as_percent_of_their_mean_size": 400.0}}}, {"quantity": "the saddle's energy from the gas, in eV", "methods_and_checks": ["Plane-wave PAW DFT on slabs in the DFT code, with no zero-point terms. A learned potential proposed the structures, r²SCAN+rVV10 converged them, and any other method is a single point on those. This sort of step missed our check against measurements. Against 3 measured activation energies of hydrides' and HCl's sticking on Si(001) and Ge(001), with zero-point terms added and the lowest of our mechanisms for each, r²SCAN+rVV10 was off by 0.33 eV on average (98% of their mean size), and too low in each. On the same structures the error was 0.26 eV (77%) in HSE06-D3(BJ), 0.21 eV (62%) in rev-vdW-DF2, 0.19 eV (57%) in RPBE. An apparent activation energy of sticking is only a rough measure of the saddle's energy from the gas. RPBE has no dispersion term, so can put a state that dispersion binds, as it does a large adsorbed molecule, far too high. The methods' agreement is therefore also counted without it."], "members": [{"member": "at neighbouring atoms of two dimers in one row (bare Si and bare Ge)", "note": "Its own record lists a doubt. Its reaction energy is for the product in which Si₂H₅ goes to the Ge atom and SiH₃ to the Si atom, and its other values are for a path on which Si₂H₅ goes to the Si atom and SiH₃ to the Ge atom.", "r²SCAN+rVV10": -0.33, "HSE06-D3(BJ)": -0.52, "rev-vdW-DF2": -0.5, "RPBE": 0.47}, {"member": "at the two atoms of one dimer (bare Si and bare Ge)", "r²SCAN+rVV10": -0.22, "HSE06-D3(BJ)": -0.53, "rev-vdW-DF2": -0.21, "RPBE": 0.87, "ωB97M-V": -0.39}], "agreement": {"margin": 0.03, "all methods but RPBE": {"on_each_member's_sign": {"agree": 2, "disagree": 0}, "on_each_pair's_order": {"agree": 0, "disagree": 0, "too_close_to_tell": 1}}, "all methods": {"on_each_member's_sign": {"agree": 0, "disagree": 2}, "on_each_pair's_order": {"agree": 0, "disagree": 0, "too_close_to_tell": 1}}, "HSE06-D3(BJ) against r²SCAN+rVV10": {"on_each_member's_sign": {"agree": 2, "disagree": 0}, "on_each_pair's_order": {"agree": 0, "disagree": 0, "too_close_to_tell": 1}, "mean_difference": -0.25, "mean_absolute_difference_as_percent_of_the_mean_size": 90.9, "mean_absolute_difference_in_changes_between_members_as_percent_of_their_mean_size": 109.1}, "rev-vdW-DF2 against r²SCAN+rVV10": {"on_each_member's_sign": {"agree": 2, "disagree": 0}, "on_each_pair's_order": {"agree": 1, "disagree": 0}, "mean_difference": -0.08, "mean_absolute_difference_as_percent_of_the_mean_size": 32.7, "mean_absolute_difference_in_changes_between_members_as_percent_of_their_mean_size": 163.6}, "RPBE against r²SCAN+rVV10": {"on_each_member's_sign": {"agree": 0, "disagree": 2}, "on_each_pair's_order": {"agree": 1, "disagree": 0}, "mean_difference": 0.945, "mean_absolute_difference_as_percent_of_the_mean_size": 343.6, "mean_absolute_difference_in_changes_between_members_as_percent_of_their_mean_size": 263.6}}}, {"quantity": "the adsorption energy, in eV", "methods_and_checks": ["Plane-wave PAW DFT on slabs in the DFT code, with no zero-point terms. A learned potential proposed the structures, r²SCAN+rVV10 converged them, and any other method is a single point on those. This sort of step missed our check against measurements. Against 3 measured activation energies of hydrides' and HCl's sticking on Si(001) and Ge(001), with zero-point terms added and the lowest of our mechanisms for each, r²SCAN+rVV10 was off by 0.33 eV on average (98% of their mean size), and too low in each. On the same structures the error was 0.26 eV (77%) in HSE06-D3(BJ), 0.21 eV (62%) in rev-vdW-DF2, 0.19 eV (57%) in RPBE. An apparent activation energy of sticking is only a rough measure of the saddle's energy from the gas. RPBE has no dispersion term, so can put a state that dispersion binds, as it does a large adsorbed molecule, far too high. The methods' agreement is therefore also counted without it."], "members": [{"member": "at neighbouring atoms of two dimers in one row (bare Si and bare Ge)", "note": "Its own record lists a doubt. Its reaction energy is for the product in which Si₂H₅ goes to the Ge atom and SiH₃ to the Si atom, and its other values are for a path on which Si₂H₅ goes to the Si atom and SiH₃ to the Ge atom.", "r²SCAN+rVV10": -0.64, "HSE06-D3(BJ)": -0.89, "rev-vdW-DF2": -0.83, "RPBE": 0.06}, {"member": "at the two atoms of one dimer (bare Si and bare Ge)", "r²SCAN+rVV10": -0.61, "HSE06-D3(BJ)": -0.82, "rev-vdW-DF2": -0.59, "RPBE": 0.2, "ωB97M-V": -0.76}], "agreement": {"margin": 0.03, "all methods but RPBE": {"on_each_member's_sign": {"agree": 2, "disagree": 0}, "on_each_pair's_order": {"agree": 0, "disagree": 0, "too_close_to_tell": 1}}, "all methods": {"on_each_member's_sign": {"agree": 0, "disagree": 2}, "on_each_pair's_order": {"agree": 0, "disagree": 0, "too_close_to_tell": 1}}, "HSE06-D3(BJ) against r²SCAN+rVV10": {"on_each_member's_sign": {"agree": 2, "disagree": 0}, "on_each_pair's_order": {"agree": 0, "disagree": 0, "too_close_to_tell": 1}, "mean_difference": -0.23, "mean_absolute_difference_as_percent_of_the_mean_size": 36.8, "mean_absolute_difference_in_changes_between_members_as_percent_of_their_mean_size": 133.3}, "rev-vdW-DF2 against r²SCAN+rVV10": {"on_each_member's_sign": {"agree": 2, "disagree": 0}, "on_each_pair's_order": {"agree": 0, "disagree": 0, "too_close_to_tell": 1}, "mean_difference": -0.085, "mean_absolute_difference_as_percent_of_the_mean_size": 16.8, "mean_absolute_difference_in_changes_between_members_as_percent_of_their_mean_size": 700.0}, "RPBE against r²SCAN+rVV10": {"on_each_member's_sign": {"agree": 0, "disagree": 2}, "on_each_pair's_order": {"agree": 0, "disagree": 0, "too_close_to_tell": 1}, "mean_difference": 0.755, "mean_absolute_difference_as_percent_of_the_mean_size": 120.8, "mean_absolute_difference_in_changes_between_members_as_percent_of_their_mean_size": 366.7}}}, {"quantity": "the reaction energy, in eV", "methods_and_checks": ["Plane-wave PAW DFT on slabs in the DFT code, with no zero-point terms. A learned potential proposed the structures, r²SCAN+rVV10 converged them, and any other method is a single point on those. This sort of step missed our check against measurements. Against 3 measured activation energies of hydrides' and HCl's sticking on Si(001) and Ge(001), with zero-point terms added and the lowest of our mechanisms for each, r²SCAN+rVV10 was off by 0.33 eV on average (98% of their mean size), and too low in each. On the same structures the error was 0.26 eV (77%) in HSE06-D3(BJ), 0.21 eV (62%) in rev-vdW-DF2, 0.19 eV (57%) in RPBE. An apparent activation energy of sticking is only a rough measure of the saddle's energy from the gas. RPBE has no dispersion term, so can put a state that dispersion binds, as it does a large adsorbed molecule, far too high. The methods' agreement is therefore also counted without it."], "members": [{"member": "at neighbouring atoms of two dimers in one row (bare Si and bare Ge)", "note": "Its own record lists a doubt. Its reaction energy is for the product in which Si₂H₅ goes to the Ge atom and SiH₃ to the Si atom, and its other values are for a path on which Si₂H₅ goes to the Si atom and SiH₃ to the Ge atom.", "r²SCAN+rVV10": -2.67, "HSE06-D3(BJ)": -2.95, "rev-vdW-DF2": -2.63, "RPBE": -1.84}, {"member": "at the two atoms of one dimer (bare Si and bare Ge)", "r²SCAN+rVV10": -2.52, "HSE06-D3(BJ)": -2.79, "rev-vdW-DF2": -2.29, "RPBE": -1.43, "ωB97M-V": -2.72}], "agreement": {"margin": 0.03, "all methods but RPBE": {"on_each_member's_sign": {"agree": 2, "disagree": 0}, "on_each_pair's_order": {"agree": 1, "disagree": 0}}, "all methods": {"on_each_member's_sign": {"agree": 2, "disagree": 0}, "on_each_pair's_order": {"agree": 1, "disagree": 0}}, "HSE06-D3(BJ) against r²SCAN+rVV10": {"on_each_member's_sign": {"agree": 2, "disagree": 0}, "on_each_pair's_order": {"agree": 1, "disagree": 0}, "mean_difference": -0.275, "mean_absolute_difference_as_percent_of_the_mean_size": 10.6, "mean_absolute_difference_in_changes_between_members_as_percent_of_their_mean_size": 6.7}, "rev-vdW-DF2 against r²SCAN+rVV10": {"on_each_member's_sign": {"agree": 2, "disagree": 0}, "on_each_pair's_order": {"agree": 1, "disagree": 0}, "mean_difference": 0.135, "mean_absolute_difference_as_percent_of_the_mean_size": 5.2, "mean_absolute_difference_in_changes_between_members_as_percent_of_their_mean_size": 126.7}, "RPBE against r²SCAN+rVV10": {"on_each_member's_sign": {"agree": 2, "disagree": 0}, "on_each_pair's_order": {"agree": 1, "disagree": 0}, "mean_difference": 0.96, "mean_absolute_difference_as_percent_of_the_mean_size": 37.0, "mean_absolute_difference_in_changes_between_members_as_percent_of_their_mean_size": 173.3}}}]}